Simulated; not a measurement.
{"formula": "Pt3Al", "space_group": "I4/mcm", "property": "surface energy and work function", "of": {"face": "(1 1 0)", "terminations": ["Pt2Al2, with Pt at 1.62 Å beneath it as cut", "Pt, with 2 Pt at 0.32 Å beneath it as cut"]}, "method": {"name": "r²SCAN on a slab", "program": "dft", "known_error": "In our r²SCAN tests, work functions were 0.2 eV too low on average and up to 0.7 (37 faces of 16 crystals), and five elements' mean surface energies within 21% of measurement; compounds' are untested."}, "notes": ["The surface stress is rough: in our test on one face of a metal, it went from 0.8 to 1.9 N/m with the mesh and the thickness.", "The cut breaks 26.2 Pt–Al (2.55 to 2.99 Å) and 26.2 Pt–Pt (2.77 to 2.78 Å) bonds per nm², for the two new faces together.", "The slab's two sides differ, so its energy and stress are their means, and any pair of numbers is in the order of the terminations.", "The slab is bare and stoichiometric. A learned potential (PET-OMat) chose its cut and starting positions, from which r²SCAN relaxed it, with its middle held. A reconstruction may have been missed, and no other thickness was tried.", "The values leave out spin–orbit coupling."], "structure": {"cell": {"a": 5.469, "c": 7.894}, "sites": [["Pt", "4a", 0, 0, 0.25], ["Pt", "8h", 0.209, 0.709, 0], ["Al", "4b", 0, 0.5, 0.25]], "relaxed_in": "r²SCAN", "starting_structure": "a calculated one from the Materials Project", "slab": {"atoms": 24, "thickness_A": 11.6, "surface_cell": {"a": 5.53, "b": 5.53, "gamma": 91.2}}}, "values": {"mean_surface_energy_J_per_m2": 2.11, "work_function_eV": [4.99, 5.3], "mean_tensile_surface_stress_averaged_over_directions_N_per_m": 2.2, "outer_atoms_move_out_from_slab_middle_A": [{"Pt": 0.02, "Al": -0.1}, {"Pt": -0.21}]}, "ground_state": {"method": "r²SCAN", "program": "dft", "energy_above_hull_meV_per_atom": 0, "magnetic_order": "none"}, "notes_on_the_results": {"notes": ["Another cut of this face gives 2.15 J/m²."]}, "run_times": {"this_property": ["The learned potential PET-OMat, first guess at the structure, which DFT may not use (8 atoms): 8 s on 4 vCPUs (Intel Xeon).", "The learned potential PET-OMat, screening and relaxations of candidate slabs, 3 runs (at most 112 atoms): from 24 s (1 face) to 2.3 min (12 faces) on 16 vCPUs, summing to 3.4 min.", "r²SCAN relaxation in a fixed cell, 5 runs (24 atoms, 49 k-points, cell with vacuum): from 55 s (5 steps) to 2.5 min (7 steps) on 16 vCPUs (AMD EPYC), summing to 8.1 min.", "r²SCAN single point, 5 runs (24 atoms, 100 k-points, cell with vacuum): 19 to 63 s each on 16 vCPUs, summing to 3.4 min.", "r²SCAN single point, 3 runs (8 atoms): from 96 s (1,700 k-points) to 2.5 min (1,500 k-points) on 4 vCPUs (Intel Xeon), summing to 6.1 min.", "Together these used 4.4 vCPU-hours.", "These runs were for 5 cuts of its faces together."]}}